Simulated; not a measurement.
{"formula": "WPd6Al", "space_group": "P4/mmm", "property": "magnetic moments under pressure", "method": {"name": "r²SCAN, from cells of slightly less and more volume with the shape and atoms relaxed, at 0 K", "program": "dft", "known_error": "In our tests of r²SCAN on three strongly magnetic metals, the net moment's fall with pressure was within 12% of the measured one in two of them, but three times too small in YFe₂, and in 29 crystals whose d ln m/d ln V was 1 or more, another meta-GGA found no magnetic order in half, and typically differed by a factor of two in the rest."}, "notes": ["The values leave out spin–orbit coupling."], "caution": "The crystal's structure or ground state is in some doubt; see the notes after the results.", "values": {"log_moment_slope_with_log_volume": 11.0, "hydrostatic_bulk_modulus_GPa": 206}, "structure": {"cell": {"a": 3.881, "c": 7.803}, "sites": [["W", "1a", 0, 0, 0], ["Pd", "1c", 0.5, 0.5, 0], ["Pd", "1d", 0.5, 0.5, 0.5], ["Pd", "4i", 0, 0.5, 0.2461], ["Al", "1b", 0, 0, 0.5]], "relaxed_in": "r²SCAN", "starting_structure": "a calculated one from the Alexandria database"}, "ground_state": {"method": "r²SCAN", "program": "dft", "energy_above_hull_meV_per_atom": 73, "magnetic_order": "ferromagnetic", "kind_of_order_is_decided_in_this_method": false}, "notes_on_the_results": {"notes": ["With 2% less and more volume (steps of 0.02 in ln V), and the shape and atoms relaxed, in the same magnetic order, the pressure changes by +4.34 and −3.89 GPa, which is a bulk modulus of 206 GPa. Each 1% of volume changes a by 0.34% and c by 0.32%.", "The integral of the spin density's size, which is 0.08 μB per atom, changes by −23.80% when squeezed and by +20.38% when stretched, so d ln m/d ln V is 11.04. The net moment changes by −0.134 and +0.111 μB per formula unit.", "The remaining notes are on the crystal's structure and ground state.", "The magnetic order is undecided, since the lowest states are too close to rank with confidence. DFT often gives a metal weak moments that the real one lacks, so this one's may not be real.", "The moments vanish in a run with spin–orbit coupling, so the magnetic order that is given may exist only without it."]}, "run_times": {"this_property": ["r²SCAN relaxation in a fixed cell, 6 runs (8 atoms, 810 k-points, spin-polarised): from 13 s to 35 s (both of those: 3 steps) on 16 vCPUs, summing to 2.2 min."]}}